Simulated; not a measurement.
{"formula": "Rb2CaPu3O12", "space_group": "P-1", "property": "Bader charges", "method": {"name": "r²SCAN+U (U = 1 eV on Pu), with Bader's analysis of the density", "program": "our DFT code", "known_error": "In our tests on over 100 crystals, our DFT code's and VASP's mean charges of an element differed by 0.01 e in the median, and by about 0.3 e at most, in perchlorates, where our DFT code's match a calculation with all the electrons."}, "notes": ["Sites are numbered by element in the order of the structure's list, and are given only where an element's atoms differ by 0.05 e or more.", "A Bader charge is not an oxidation state: in a salt it's usually smaller, and in an alloy it also counts how the atoms share the space.", "Our own script averages the atoms' charges, and gives any maximum of the density on a bond between two like atoms of a non-metal or metalloid to those atoms.", "The values leave out spin–orbit coupling.", "The remaining notes are on the crystal's structure and ground state.", "With spin–orbit coupling a gap in r²SCAN+U is usually too narrow, so it needn't be nearer the real one than the gap without.", "r²SCAN+U can choose the wrong magnetic order, or give one to a crystal that really has none.", "With a U, an order of the f orbitals can distort a crystal far more than it really does."], "caution": "The crystal's structure or ground state is in some doubt; see the notes after the results.", "values": {"mean_charges_e": {"Rb": 0.91, "Ca": 1.64, "Pu": 2.76, "O": -0.98}, "charges_of_unlike_sites_e": {"Pu1": 2.72, "Pu2": 2.77, "Pu3": 2.79, "O1": -0.98, "O2": -0.96, "O3": -1.13, "O4": -0.87, "O5": -1.02, "O6": -0.91}, "mean_basin_volumes_Å3": {"Rb": 28.1, "Ca": 12.1, "Pu": 13.6, "O": 16.0}}, "structure": {"cell": {"a": 6.913, "b": 7.525, "c": 7.735, "alpha": 118.64, "beta": 91.46, "gamma": 114.86}, "sites": [["Rb", "2i", 0.4032, 0.2902, 0.625], ["Ca", "1a", 0, 0, 0], ["Pu", "1c", 0, 0.5, 0], ["Pu", "1d", 0.5, 0, 0], ["Pu", "1g", 0, 0.5, 0.5], ["O", "2i", 0.0862, 0.6567, 0.3544], ["O", "2i", 0.1007, 0.2987, 0.337], ["O", "2i", 0.2073, 0.8592, 0.0889], ["O", "2i", 0.2278, 0.4471, 0.0001], ["O", "2i", 0.3463, 0.7144, 0.7095], ["O", "2i", 0.3631, 0.1334, 0.9393]], "relaxed_in": "r²SCAN+U (U = 1 eV on Pu)", "starting_structure": "a calculated one from the Alexandria database"}, "ground_state": {"method": "r²SCAN+U", "program": "our DFT code", "energy_above_hull_meV_per_atom": 38, "magnetic_order": "ferrimagnetic"}, "notes_on_the_results": {"notes": ["The basins leave out 2% of the cell, where the density is under 0.001 electrons per bohr³.", "The remaining notes are on the crystal's structure and ground state.", "The crystal's relaxation moved far from the starting structure.", "The crystal's relaxation began in space group R-3m with 18 atoms in the primitive cell, and didn't keep that symmetry.", "The ground state's moments on plutonium are the spins alone, without the orbital moments that spin–orbit coupling brings. The real moments on plutonium, and their order, may be quite different, or they may vanish."]}, "run_times": {"this_property": ["Our DFT code, r²SCAN+U single point with Bader charges (18 atoms, 150 k-points, spin-polarised): 82 s on 16 vCPUs (Intel Xeon)."]}}